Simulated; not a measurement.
{"formula": "Ba2ZnO3", "space_group": "C2/c", "property": "phonon spectrum", "method": {"name": "harmonic phonons by finite displacements in r²SCAN", "program": "Our DFT code for the forces and phonopy 4.13 for the interpolation, with our own scripts for the force constants and sums", "known_error": "In our tests of r²SCAN, 11 of 136 crystals with a measured structure had an imaginary mode, and in 7 crystals whose lowest mode was at 20i to 73i cm⁻¹, VASP's lay within 9 cm⁻¹ of it."}, "notes": ["The LO–TO splitting is from Born charges and ε∞ found by perturbation theory in our DFT code with r²SCAN.", "The optical frequencies at Γ are without the shift of the longitudinal modes.", "The zone's boundary is listed only where a wave doubles the cell.", "A negative frequency is an imaginary one.", "Wavevectors q are in the reciprocal axes of the conventional cell.", "The remaining notes are on the crystal's structure and ground state.", "A crystal with this formula and space group has been made, but this one began from another, predicted structure, and needn't have the same arrangement of atoms.", "The gap in r²SCAN is typically 20 to 30% too narrow, by our tests."], "caution": "Some of these results are doubtful; see the notes after them.", "structure": {"cell": {"a": 10.648, "b": 6.598, "c": 6.818, "beta": 112.9}, "sites": [["Ba", "8f", 0.1628, 0.1643, 0.1909], ["Zn", "4e", 0, 0.6003, 0.25], ["O", "4e", 0, 0.8922, 0.25], ["O", "8f", 0.1588, 0.4783, 0.447]], "relaxed_in": "r²SCAN", "starting_structure": "a calculated one from the Alexandria database"}, "values": {"has_imaginary_modes": true, "most_imaginary_frequency_cm-1": -11, "most_imaginary_at": "q = (0, 1/4, 0)", "highest_frequency_cm-1": 615, "optical_frequencies_at_gamma_cm-1": [21, 86, 88, 97, 109, 111, 113, 117, 118, 119, 131, 158, 159, 166, 176, 177, 188, 190, 199, 204, 222, 231, 233, 257, 274, 304, 313, 469, 489, 540, 552, 557, 564], "highest_longitudinal_frequency_at_gamma_cm-1": 615, "frequencies_at_zone_boundary_cm-1": {"q = (1, 0, 0)": [30, 62, 64, 65, 79, 80, 87, 89, 96, 101, 101, 117, 122, 143, 149, 160, 167, 167, 171, 194, 195, 197, 223, 224, 230, 236, 240, 284, 326, 370, 476, 492, 540, 570, 576, 582], "q = (0, 0, 1/2)": [35, 35, 64, 64, 89, 89, 93, 93, 112, 112, 121, 121, 136, 136, 150, 150, 167, 167, 199, 199, 204, 204, 220, 220, 247, 247, 263, 263, 334, 334, 478, 478, 558, 558, 577, 577], "q = (1/2, 1/2, 1/2)": [38, 49, 60, 65, 79, 81, 87, 88, 101, 110, 115, 116, 128, 136, 151, 157, 167, 175, 175, 192, 197, 204, 212, 219, 241, 260, 274, 310, 315, 332, 472, 510, 537, 557, 568, 580], "q = (1/2, 1/2, 0)": [49, 57, 62, 69, 72, 77, 81, 90, 108, 113, 113, 121, 126, 131, 150, 155, 164, 169, 172, 175, 193, 201, 205, 228, 233, 237, 288, 292, 327, 336, 482, 493, 552, 556, 576, 580], "q = (1, 0, 1/2)": [49, 49, 53, 53, 72, 72, 95, 95, 96, 96, 105, 105, 117, 117, 158, 158, 169, 169, 189, 189, 205, 205, 217, 217, 229, 229, 292, 292, 350, 350, 489, 489, 548, 548, 567, 567]}, "dispersion_cm-1": {"(ζ, 0, 0)": {"ζ = 0": [0, 0, 0, 21, 86, 88, 97, 110, 111, 113, 117, 118, 119, 131, 158, 159, 175, 176, 187, 188, 199, 204, 217, 227, 231, 233, 274, 304, 313, 329, 469, 489, 552, 557, 564, 602], "ζ = 1/6*": [-15, 12, 25, 34, 86, 89, 96, 105, 109, 115, 116, 118, 118, 131, 158, 159, 174, 175, 187, 188, 195, 208, 215, 225, 232, 234, 271, 298, 322, 328, 471, 489, 550, 560, 565, 601], "ζ = 1/2*": [28, 36, 60, 68, 85, 86, 89, 92, 93, 110, 111, 114, 118, 137, 157, 160, 169, 172, 180, 189, 192, 204, 220, 224, 231, 240, 252, 288, 327, 348, 480, 483, 544, 568, 569, 593], "ζ = 1": [30, 62, 64, 65, 79, 80, 87, 89, 96, 101, 101, 117, 122, 143, 149, 160, 167, 167, 171, 194, 195, 197, 223, 224, 230, 236, 240, 284, 326, 370, 476, 492, 540, 570, 576, 582]}, "(0, ζ, 0)": {"ζ = 0": [0, 0, 0, 21, 86, 88, 97, 109, 112, 113, 117, 118, 119, 131, 158, 166, 176, 177, 178, 188, 190, 199, 222, 231, 233, 255, 257, 274, 313, 363, 469, 539, 548, 552, 564, 573], "ζ = 1/6*": [-11, 14, 34, 37, 82, 93, 102, 105, 107, 109, 112, 118, 121, 129, 157, 166, 174, 176, 177, 186, 189, 200, 218, 230, 234, 254, 260, 278, 315, 358, 469, 539, 543, 554, 563, 576], "ζ = 1/2*": [15, 41, 66, 73, 74, 76, 89, 98, 100, 110, 116, 116, 126, 128, 152, 162, 168, 169, 170, 174, 191, 202, 208, 228, 235, 248, 262, 307, 325, 335, 471, 519, 539, 562, 568, 583], "ζ = 1": [30, 62, 64, 65, 79, 80, 87, 89, 96, 101, 101, 117, 122, 143, 149, 160, 167, 167, 171, 194, 195, 197, 223, 224, 230, 236, 240, 284, 326, 370, 476, 492, 540, 570, 576, 582]}, "(0, 0, ζ)": {"ζ = 0": [0, 0, 0, 21, 86, 88, 97, 110, 111, 113, 117, 118, 119, 131, 158, 159, 167, 176, 188, 190, 199, 204, 207, 231, 233, 251, 274, 304, 313, 356, 469, 489, 552, 557, 564, 591], "ζ = 1/8*": [-8, 15, 30, 34, 84, 89, 95, 107, 108, 115, 117, 120, 123, 131, 157, 159, 168, 175, 187, 196, 200, 203, 207, 231, 232, 251, 271, 300, 315, 354, 470, 489, 551, 561, 564, 589], "ζ = 1/4*": [13, 28, 43, 65, 80, 91, 91, 100, 102, 116, 120, 123, 128, 131, 153, 158, 169, 171, 189, 201, 202, 205, 211, 227, 235, 250, 264, 289, 321, 349, 471, 487, 551, 564, 566, 586], "ζ = 1/2": [35, 35, 64, 64, 89, 89, 93, 93, 112, 112, 121, 121, 136, 136, 150, 150, 167, 167, 199, 199, 204, 204, 220, 220, 247, 247, 263, 263, 334, 334, 478, 478, 558, 558, 577, 577]}}, "density_of_states": {"bin_width_cm-1": 40, "percent_of_modes": [3, 12, 18, 11, 15, 12, 4, 5, 3, 1, 0, 2, 3, 5, 7, 0], "percent_imaginary": "<0.1"}, "mean_frequency_cm-1": null, "zero_point_energy_meV_per_atom": null, "vibrational_entropy_J_per_K_mol_atoms": null, "isochoric_heat_capacity_J_per_K_mol_atoms": null}, "ground_state": {"method": "r²SCAN", "program": "our DFT code", "energy_above_hull_meV_per_atom": 48, "magnetic_order": "none"}, "notes_on_the_results": {"notes": ["The force constants are from frozen waves at 6 distinct wavevectors, on a superlattice that is at least 12 Å across. One more wave was calculated, where the interpolation was imaginary. One further wave was calculated apart, and the interpolation doesn't use it.", "There are imaginary modes at 1 of the 8 wavevectors that were calculated. The lowest calculated mode is 11i cm⁻¹ at q = (0, 1/4, 0). It has 58% of its kinetic energy on Ba and 32% on Zn. Zn moves furthest. So the crystal would probably distort at 0 K, unless zero-point motion prevents it. Heat can make such a structure stable, which harmonic phonons can't show.", "The sums over the modes don't count as values, since they need every mode to be real. With every imaginary mode taken as a real one of the same size, the sums over the zone give a mean frequency of 223 cm⁻¹, a zero-point energy of 41.5 meV per atom, and at 298 K an entropy of 31.1 and a heat capacity of 22.0 J/(K·mol of atoms). The lowest gap in the spectrum runs from 390 to 469 cm⁻¹.", "The dispersion's lines are in the reciprocal axes of the conventional cell, and run from Γ up to the wave that doubles the primitive cell. A point with * is interpolated, which is least sure for the lowest branches, and can make a real mode imaginary. At ζ = 0 the longitudinal modes have their shift for that direction. A mode with * that lies below the lowest calculated one may be the interpolation's own error. Here the interpolation may well make the lowest modes too soft.", "The remaining notes are on the crystal's structure and ground state.", "The crystal lies 48 meV per atom above another structure of this formula, a measured one (COD 2002534) in space group C2/c too but with its atoms arranged differently."]}, "run_times": {"this_property": ["Our DFT code, r²SCAN single point, 23 runs (12 atoms): from 17 s (96 k-points) to 24 s (4×4×4 k-mesh) on 4 vCPUs (AMD EPYC), summing to 8.5 min.", "Our DFT code, r²SCAN single point, 83 runs: from 10 s (24 atoms, 32 k-points) to 78 s (96 atoms, 12 k-points) on 16 vCPUs (AMD EPYC), summing to 36 min.", "Our DFT code, r²SCAN DFPT permittivity and Born charges with their ground state (12 atoms, 48 k-points, further k-points of its own for the field's response): 15 s on 16 vCPUs (AMD EPYC).", "phonopy, phonon spectrum and thermal properties from given force constants (12 atoms): 9 s on 4 vCPUs (Intel Xeon).", "phonopy, phonon density of states from given force constants (12 atoms): 4 s on 4 vCPUs (AMD EPYC).", "phonopy, phonon dispersion from given force constants (12 atoms): 2 s on 4 vCPUs (AMD EPYC).", "Together these used 10 vCPU-hours."]}}